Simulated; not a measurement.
{"formula": "CeUVO6", "space_group": "P-31c", "property": "a calculation that gave no result", "of": {"calculation": "magnetocrystalline anisotropy", "settings": {"functional": "r2SCAN", "self-consistent": true}}, "method": {"name": "magnetocrystalline anisotropy, for the crystal as relaxed in r²SCAN+U (U = 1 eV on Ce, 1 eV on uranium and 1 eV on V)", "program": "dft"}, "notes": ["The remaining notes are on the crystal's structure and ground state.", "The ground state's two gaps alone don't show whether spin–orbit coupling has inverted the bands.", "In our tests on oxides, the gap in r²SCAN with a U missed measured ones by 0.5 eV on average, and was about as often too wide as too narrow.", "r²SCAN+U can choose the wrong magnetic order, or give one to a crystal that really has none."], "structure": {"cell": {"a": 5.404, "c": 10.215}, "sites": [["Ce", "2b", 0, 0, 0], ["U", "2c", "1/3", "2/3", 0.25], ["V", "2d", "2/3", "1/3", 0.25], ["O", "12i", 0.0094, 0.3628, 0.6428]], "relaxed_in": "r²SCAN+U (U = 1 eV on Ce, 1 eV on uranium and 1 eV on V)", "starting_structure": "a calculated one from the Alexandria database"}, "ground_state": {"method": "r²SCAN+U", "program": "dft", "energy_above_hull_meV_per_atom": 147, "magnetic_order": "ferromagnetic"}, "notes_on_the_results": {"notes": ["The anisotropy is not settled, since r²SCAN loses the gap that the crystal has in its ground state; and since in a self-consistent run with spin–orbit coupling a moment reverses, so that the order is no longer the ground state's. The finest k-mesh has 196 points, with 145 empty bands and a smearing of 0.1 eV."]}, "run_times": {"this_calculation": ["r²SCAN single point with force-theorem magnetic anisotropy, 2 runs (18 atoms, spin-polarised): 52 s (75 k-points) and 1.9 min (196 k-points) on 16 vCPUs (Intel Xeon).", "pymatgen, Ewald sums of magnetic dipoles: 1 s on 4 vCPUs (AMD EPYC).", "r²SCAN+SOC single point, 2 runs (18 atoms, 196 k-points): 12 to 46 min each on 16 vCPUs (Intel Xeon).", "Together these used 16 vCPU-hours."]}}